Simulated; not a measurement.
{"material": "GaN with Gd on 16.7% of the cation sites, as a (0001) film at -2% biaxial strain", "wanted": "its permittivity, stiffness and piezoelectric constants", "series": ["GaN with 8 X on cation sites, in a cell of 48 formula units, as a film at -2% strain: the element X changes", "GaN with n Gd on cation sites, in a cell of 48 formula units, as a film at -2% strain: the number n changes", "GaN with 8 Gd on cation sites, in a cell of 48 formula units, as a film: the strain changes"], "method": "Plane-wave PAW DFT in our DFT code, at 0 K, in a neutral periodic cell of 48 formula units, Ga40Gd8N48, with a smooth cutoff centred at 570 eV (510 in HSE06). Structures were searched with the learned potential PET-MAD, and relaxed on the forces of r²SCAN+rVV10. The cations are in one fixed quasi-random arrangement. The film is a bulk cell with no surfaces, whose plane is held at this strain from the same composition's stress-free wurtzite phase (positive is tensile). Its height is free. The 4f shell of Gd is held in the core. Values in r²SCAN, PBEsol and LDA are each relaxed again in that functional, on its own lattice. Gaps are between the last filled and the first empty level on four k-points that include Γ, after a search for lower electronic states, and HSE06's are on the r²SCAN+rVV10 structures. Optical permittivities and Born charges are by perturbation theory, on k-points that our DFT code refines. The ions' harmonic response, the stiffness and the Berry phases are by finite differences on a shifted 2×2×2 k-mesh.", "definitions": "Permittivities are relative and at fixed strain, stiffnesses are at fixed field, and piezoelectric constants are the proper ones. All are those of one domain, with no part from moving walls, hopping defects or a change of phase. Axis 3 is c, from a cation to the anion that it bonds along c, and the tensors are averaged about it. d33f = e33/C33 and e31f = e31 − e33·C13/C33 are a clamped film's, kt² = e33²/(e33² + ε₀·ε33·C33), and the sound speed is the longitudinal one at open circuit. Stiffnesses are the slopes of the stress in the strained state, and C13 is that of σ3. The effective polar frequency is that at which one vibration with all the Born charges' strength would give the ions' part of the permittivity. The shifts are means along axis 3, for a field or a strain along it, and linearity is tested only there. Coordinations are Hoppe's effective ones.", "known_errors": ["Mean errors of r²SCAN+rVV10 against measurements at room temperature, with marks that were set beforehand: undoped wurtzites' stiffness, 5% on 15 values (mark 10%); undoped wurtzites' piezoelectric constants, 17% on 6 values (mark 20%); undoped wurtzites' static permittivity, 8% on 5 values (mark 15%); d33 in wurtzite alloys other than AlScN, 57% on 4 values (mark 30%), which misses; their gain in d33, 37% on 6 changes with doping (mark 50%); wurtzites' optical permittivity, 12% on 11 values (mark 10%) and 37% on 5 changes with doping (mark 50%), which misses.", "For GaN alone, the sizes were off by these amounts: static permittivity +0 to +1% (2 values); stiffness −2 to +5% (5 values); optical permittivity +1% (1 value).", "Most alloys' measured values are films' or resonators', and laboratories differ by up to about half, so that error may not all be the method's. Strained films, GaN's piezoelectric constants and hosts other than AlN, GaN and ZnO weren't checked against measurements.", "Against denser k-meshes, in three alloys, the semilocal permittivities, stiffnesses and e33 moved by 0.2% at most, and the shears' e by under 2%.", "In 8 polar cells VASP, along our DFT code's patterns of shifts, differed on average by 12.6% in the ions' part of ε33, 1.2% in e33 and 0.3% in C33.", "In 12 nitride alloys, the standard deviation between two or three quasi-random arrangements was 0 to 8% in e33, 1 to 12% in d33f and 0 to 5% in ε33."], "phases": {"wurtzite": {"static_permittivity_33": {"r²SCAN+rVV10": 12.09, "r²SCAN": 12.2, "PBEsol": 12.74, "LDA": 12.31}, "static_permittivity_11": {"r²SCAN+rVV10": 10.53, "r²SCAN": 10.55, "PBEsol": 11.08, "LDA": 10.78}, "optical_permittivity_33": {"r²SCAN+rVV10": 6.01, "r²SCAN": 5.99, "PBEsol": 6.54, "LDA": 6.39}, "optical_permittivity_11": {"r²SCAN+rVV10": 5.79, "r²SCAN": 5.77, "PBEsol": 6.31, "LDA": 6.17}, "e33_C_per_m2": {"r²SCAN+rVV10": 0.76, "r²SCAN": 0.7, "PBEsol": 0.74, "LDA": 0.8}, "e31_C_per_m2": {"r²SCAN+rVV10": -0.66, "r²SCAN": -0.63, "PBEsol": -0.64, "LDA": -0.67}, "e15_C_per_m2": {"r²SCAN+rVV10": -0.5, "r²SCAN": -0.46, "PBEsol": -0.47, "LDA": -0.5}, "d33f_pm_per_V": {"r²SCAN+rVV10": 2.38, "r²SCAN": 2.21, "PBEsol": 2.42, "LDA": 2.47}, "e31f_C_per_m2": {"r²SCAN+rVV10": -0.95, "r²SCAN": -0.89, "PBEsol": -0.92, "LDA": -0.98}, "thickness_coupling_kt2_percent": {"r²SCAN+rVV10": 1.7, "r²SCAN": 1.4, "PBEsol": 1.6, "LDA": 1.8}, "C33_GPa": {"r²SCAN+rVV10": 322, "r²SCAN": 318, "PBEsol": 304, "LDA": 324}, "C11_GPa": {"r²SCAN+rVV10": 303, "r²SCAN": 302, "PBEsol": 288, "LDA": 305}, "C12_GPa": {"r²SCAN+rVV10": 152, "r²SCAN": 148, "PBEsol": 144, "LDA": 155}, "C13_GPa": {"r²SCAN+rVV10": 121, "r²SCAN": 117, "PBEsol": 116, "LDA": 126}, "C44_GPa": {"r²SCAN+rVV10": 65, "r²SCAN": 67, "PBEsol": 62, "LDA": 65}, "sound_speed_along_c_km_per_s": {"r²SCAN+rVV10": 6.95, "r²SCAN": 6.92, "PBEsol": 6.76, "LDA": 6.89}, "gap_eV": {"r²SCAN+rVV10": 2.25, "r²SCAN": 2.26, "PBEsol": 1.79, "LDA": 1.97, "HSE06": 3.13}, "lattice_constants_A": {"r²SCAN+rVV10": [3.224, 5.349], "r²SCAN": [3.232, 5.36], "PBEsol": [3.227, 5.354], "LDA": [3.197, 5.307]}, "what_explains_them_in_r²SCAN+rVV10": {"c_over_a": 1.659, "mean_u": 0.3745, "least_and_most_buckling_of_a_column_A": [0.35, 0.78], "volume_per_cation_site_A3": 24.08, "density_g_per_cm3": 6.78, "by_element": {"Ga": {"coordination": 4.0, "bond_A": 1.944, "bader_charge_e": 1.64, "born_charge_11_33_e": [2.66, 2.79], "shift_against_N_pm_per_MV_per_cm": 0.25, "shift_against_N_pm_per_percent_of_strain": 0.56}, "Gd": {"coordination": 4.0, "bond_A": 2.227, "bader_charge_e": 1.89, "born_charge_11_33_e": [3.26, 3.45], "shift_against_N_pm_per_MV_per_cm": 0.4, "shift_against_N_pm_per_percent_of_strain": 2.45}, "N": {"coordination": 3.7, "bond_A": 1.961, "bader_charge_e": -1.68, "born_charge_11_33_e": [-2.76, -2.9]}}, "mean_stress_in_the_plane_GPa": -6.9, "effective_polar_frequency_11_33_per_cm": [525, 487], "ions'_part_of_the_permittivity_33": {"linear": 6.08, "between fields of ±1 MV/cm": 6.08}, "with_the_ions_clamped": {"e33_C_per_m2": -0.99, "C33_GPa": 412}, "ions'_part_of_e33_C_per_m2": {"linear": 1.75, "between strains of ±0.5%": 1.75}}}}, "changes": {"from": "GaN with Gd on 16.7% of the cation sites, as a (0001) film at 0% biaxial strain", "the wurtzite phase's static permittivity along c": {"r²SCAN+rVV10": -0.55, "r²SCAN": -0.54, "PBEsol": -0.62, "LDA": -0.59, "methods_agree_on_the_sign": "yes"}, "the wurtzite phase's e33, in C/m²": {"r²SCAN+rVV10": -0.44, "r²SCAN": -0.44, "PBEsol": -0.46, "LDA": -0.47, "methods_agree_on_the_sign": "yes"}, "the wurtzite phase's d33 with its plane clamped, in pm/V": {"r²SCAN+rVV10": -1.79, "r²SCAN": -1.76, "PBEsol": -2.01, "LDA": -1.94, "methods_agree_on_the_sign": "yes"}, "the wurtzite phase's thickness coupling kt², in %": {"r²SCAN+rVV10": -2.6, "r²SCAN": -2.4, "PBEsol": -2.7, "LDA": -2.9, "methods_agree_on_the_sign": "yes"}, "the wurtzite phase's C33, in GPa": {"r²SCAN+rVV10": 33, "r²SCAN": 32, "PBEsol": 33, "LDA": 35, "methods_agree_on_the_sign": "yes"}}, "r²SCAN+rVV10_structure_of_the_wurtzite_phase": {"cell_A": [[9.673, 0.0, 0.0], [0.0, 11.169, 0.0], [0.0, 0.0, 10.698]], "fractional_positions": {"Ga": "0.0013 0.0008 0.9982; 0.1616 0.2472 0.9966; 0.9965 0.1624 0.2456; 0.1622 0.4083 0.2447; 0.9935 0.9997 0.4984; 0.1540 0.2507 0.4954; 0.9967 0.1663 0.7479; 0.1637 0.4090 0.7531; 0.0074 0.5040 0.9945; 0.1573 0.7555 0.0034; 0.0022 0.6748 0.2477; 0.1589 0.9264 0.2460; 0.9947 0.5013 0.5073; 0.1551 0.7566 0.4990; 0.9967 0.6677 0.7486; 0.1553 0.9203 0.7538; 0.3280 0.9995 0.9991; 0.4978 0.2519 0.0057; 0.3283 0.1744 0.2428; 0.5103 0.4021 0.2469; 0.5067 0.2453 0.4906; 0.3275 0.1591 0.7519; 0.3285 0.4906 0.0154; 0.4990 0.7516 0.9985; 0.5009 0.9271 0.2530; 0.5069 0.7533 0.5105; 0.5007 0.9197 0.7506; 0.8326 0.2535 0.9906; 0.6709 0.1610 0.2550; 0.6748 0.9961 0.4991; 0.8334 0.2490 0.5062; 0.6681 0.1612 0.7398; 0.8414 0.4190 0.7518; 0.6668 0.5017 0.0000; 0.8422 0.7500 0.9941; 0.8408 0.9190 0.2537; 0.6749 0.5000 0.5129; 0.8355 0.7488 0.5078; 0.6750 0.6723 0.7521; 0.8401 0.9150 0.7456", "Gd": "0.3326 0.0077 0.4977; 0.5107 0.3960 0.7576; 0.3264 0.6714 0.2377; 0.3302 0.4885 0.4851; 0.3262 0.6714 0.7597; 0.6683 0.0051 0.9993; 0.8474 0.4116 0.2537; 0.6698 0.6760 0.2555", "N": "0.9969 0.0043 0.1820; 0.1572 0.2463 0.1796; 0.9932 0.1633 0.4333; 0.1301 0.4064 0.4234; 0.9975 0.0052 0.6826; 0.1630 0.2451 0.6840; 0.9972 0.1655 0.9317; 0.1667 0.4119 0.9376; 0.0265 0.5173 0.1739; 0.1456 0.7708 0.1804; 0.9958 0.6637 0.4349; 0.1454 0.9146 0.4263; 0.0060 0.5008 0.6915; 0.1422 0.7638 0.6797; 0.0042 0.6660 0.9307; 0.1640 0.9185 0.9382; 0.3306 0.0066 0.1902; 0.5054 0.2375 0.1868; 0.3282 0.1973 0.4220; 0.5327 0.4061 0.4312; 0.3258 0.9935 0.7058; 0.4943 0.2140 0.6676; 0.3323 0.1681 0.9383; 0.4958 0.4187 0.9626; 0.3368 0.4714 0.2006; 0.5017 0.7773 0.1731; 0.3322 0.6869 0.4551; 0.5194 0.9099 0.4338; 0.3242 0.4859 0.6916; 0.5179 0.7593 0.6901; 0.3268 0.6609 0.9769; 0.4810 0.9095 0.9298; 0.6722 0.9984 0.2077; 0.8303 0.2294 0.1722; 0.6737 0.1619 0.4386; 0.8338 0.4151 0.4630; 0.6723 0.9960 0.6886; 0.8325 0.2515 0.6893; 0.6609 0.1928 0.9189; 0.8382 0.4214 0.9392; 0.6585 0.4937 0.1780; 0.8517 0.7626 0.1751; 0.6690 0.6641 0.4637; 0.8356 0.9110 0.4391; 0.6846 0.5095 0.6942; 0.8373 0.7516 0.6893; 0.6686 0.6693 0.9395; 0.8522 0.9094 0.9259"}}, "run_times": ["one phase's search with PET-MAD, and its r²SCAN+rVV10 relaxations in our DFT code (96 atoms): 172 s on 4 vCPUs (AMD EPYC).", "one phase's search with PET-MAD, and its r²SCAN+rVV10 relaxations in our DFT code (96 atoms): 136 s on 8 vCPUs (AMD EPYC).", "one phase's r²SCAN+rVV10 relaxations in our DFT code as a clamped film, with starts and steps from PET-MAD (96 atoms): 175 s on 8 vCPUs (Intel Xeon).", "r²SCAN+rVV10 relaxations and responses to fields and strains, for 1 phase, in our DFT code (96 atoms): 4,733 s on 16 vCPUs (AMD EPYC).", "the phases relaxed again in r²SCAN, in our DFT code, with steps from PET-MAD (96 atoms): 120 s on 8 vCPUs (Intel Xeon).", "r²SCAN relaxations and responses to fields and strains, for 1 phase, in our DFT code (96 atoms): 10,056 s on 16 vCPUs (Intel Xeon).", "the phases relaxed again in PBEsol, in our DFT code, with steps from PET-MAD (96 atoms): 100 s on 8 vCPUs (Intel Xeon).", "PBEsol relaxations and responses to fields and strains, for 1 phase, in our DFT code (96 atoms): 4,959 s on 16 vCPUs (Intel Xeon).", "the phases relaxed again in LDA, in our DFT code, with steps from PET-MAD (96 atoms): 107 s on 8 vCPUs (Intel Xeon).", "LDA relaxations and responses to fields and strains, for 1 phase, in our DFT code (96 atoms): 5,139 s on 16 vCPUs (Intel Xeon).", "HSE06 single points in our DFT code, with a search for lower electronic states (96 atoms): 562 s on 16 vCPUs (Intel Xeon)."]}